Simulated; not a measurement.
{"material": "amorphous Dy₀.₆Al₀.₄O₀.₉₁N₀.₃₉ on monolayer MoSe₂", "family": "amorphous insulators on monolayer channels", "design": {"channel": "MoSe2", "host": "Dy", "guest": "Al", "share": 0.4, "nitrogen": 0.3}, "what": "one periodic stack of amorphous Dy₀.₆Al₀.₄O₀.₉₁N₀.₃₉ and monolayer MoSe₂, with two interfaces", "formula": "Al23Dy34Mo12H8N23O55Se24", "method": "A stack is periodic, with one perfect trigonal prismatic sheet of 12 formula units between the two faces of a film of the insulator. The film was melted and quenched alone by the learned potential PET-MAD, with every mass set to 25 u, and four hydrogens on each face, which extra anions balance (two H₂O in an oxide). Restraints kept it within 21 Å, the anions apart, and each hydrogen on an anion near its face. That potential, with D3's dispersion, laid the sheet on the film and set the stack's height. Then r²SCAN+rVV10 relaxed its atoms for up to about eight steps at Γ, and r²SCAN at one other k-point lined up the sheet and the film's middle by the potentials at their atoms. The insulator's edges are medians over 6 cells of the glass alone, which PET-MAD quenched and r²SCAN relaxed. They are from PBE0 with 1/ε∞ of exact exchange, in one snapshot of PET-MAD's zero-point and 300 K vibrations. The sheet is cut from the 2H crystal, as r²SCAN+rVV10 relaxes that. Its edges are the free sheet's in HSE06, each moved as spin–orbit coupling moves r²SCAN's. The code is our DFT code, but for the crystal, the spin–orbit shifts and the glass's ε∞, which are VASP's.", "check_against_measurements": {"summary": "This method failed its check, against 20 barriers for holes by photoemission on MoS₂ and WS₂ of one or more layers. A change of insulator was 1.31 eV off (root mean square), where 0.5 was allowed and predicting no change gives 1.28. The values were 1.0 eV off, and the worst, one each of TiO₂ and ZnO, 2.5 eV. Three changes of channel on silica were 0.95 eV off, against 0.57. Six conduction edges by internal photoemission were from 0.4 eV too low to 1.4 eV too high. These figures are from before hydrogen was tethered to the anions in the melt. The channel's gap, which the barrier for electrons subtracts, is unchecked, as are the density, the permittivity and the bonds.", "properties": {}}, "known_limit": "Where our DFT code holds a lanthanide's 4f shell in the core, it uses pslibrary's PAW files with an added f projector. That projector was set by agreement with VASP, so a repeat in VASP isn't wholly independent.", "caveats": ["The barriers rest on the dipoles of the film's faces, which the potential and the assumed amount of hydrogen set, and the standard errors leave that out. The potential feels no long-range field, and nothing keeps a film unpolarised. So a stack's barriers are for the film's middle, between faces whose own can differ by 2 eV. An insulator that is grown on a sheet may meet it quite differently, and its screening of the sheet's gap isn't included.", "A stack has a gap if r²SCAN gives it over 0.3 eV at its one k-point. The others are averaged in, and the mean is unsound if they are the majority.", "The learned potential treated Dy as Y. DFT has Dy with its 4f shell in the core, so the edges leave out any 4f levels.", "By our own rule, a cell is partly crystallised if its cations' strongest Bragg peak is over half a perfect crystal's. Glassy ones have 0.15 to 0.4 of it, and some lie between.", "The hybrid's gaps of these glasses can miss those of real films by about 2 eV either way. Silica's is 9.9 eV against a measured 8.9 (Afanas'ev and Stesmans, 2000).", "The quick quench leaves defects in some films, such as molecules of water, or silicon with under four anions."], "this_stack": {"electron_barrier_ev": 2.778, "hole_barrier_ev": -0.473, "r2scan_gap_at_one_k_point_ev": 0.217}, "mean_of_all_stacks": {"electron_barrier_ev": 2.353, "hole_barrier_ev": -0.049, "percent_with_a_gap": 68.75}, "partly_crystallised": false, "strongest_bragg_peak_of_the_cations": 0.184, "closest_pair_across_without_hydrogen": {"atoms": "Se–O", "angstrom": 2.98}, "hydrogens_on_no_anion": 0, "oxygens_with_two_or_more_hydrogens": 0, "quench_ps": 13.8, "structure_from_learned_potential": {"lattice_angstrom": [[11.46, 0.0, 0.0], [-5.73, 9.924, 0.0], [0.0, 0.0, 25.082]], "sites_fractional": [["Mo", 0.1477, 0.642, 0.0715], ["Se", 0.8118, 0.3068, 0.0057], ["Se", 0.8118, 0.3066, 0.1368], ["Mo", 0.3133, 0.9749, 0.0714], ["Se", 0.9789, 0.6406, 0.006], ["Se", 0.9804, 0.6435, 0.1364], ["Mo", 0.147, 0.1452, 0.0723], ["Se", 0.8112, 0.8093, 0.0053], ["Se", 0.8122, 0.8056, 0.1367], ["Mo", 0.313, 0.4761, 0.0725], ["Se", 0.9775, 0.1414, 0.0078], ["Se", 0.9795, 0.1425, 0.1382], ["Mo", 0.4783, 0.8075, 0.0723], ["Se", 0.1469, 0.475, 0.0059], ["Se", 0.1457, 0.4765, 0.1386], ["Mo", 0.4787, 0.3098, 0.0714], ["Se", 0.1465, 0.9776, 0.0075], ["Se", 0.1447, 0.975, 0.1372], ["Mo", 0.6447, 0.6415, 0.0714], ["Se", 0.3129, 0.3106, 0.0062], ["Se", 0.313, 0.3094, 0.1383], ["Mo", 0.8115, 0.974, 0.0725], ["Se", 0.4782, 0.6422, 0.0058], ["Se", 0.4795, 0.6425, 0.1387], ["Mo", 0.6439, 0.142, 0.0717], ["Se", 0.3143, 0.8084, 0.0057], ["Se", 0.3119, 0.8088, 0.138], ["Mo", 0.811, 0.4739, 0.0714], ["Se", 0.479, 0.1421, 0.0047], ["Se", 0.4751, 0.1424, 0.1372], ["Mo", 0.9773, 0.8081, 0.0709], ["Se", 0.6462, 0.4757, 0.005], ["Se", 0.6449, 0.4753, 0.1372], ["Mo", 0.9799, 0.3098, 0.0723], ["Se", 0.6453, 0.9749, 0.0062], ["Se", 0.6445, 0.9757, 0.1374], ["N", 0.7283, 0.216, 0.5202], ["N", 0.0978, 0.6609, 0.7982], ["O", 0.4565, 0.2618, 0.7672], ["O", 0.4845, 0.3283, 0.8649], ["O", 0.9147, 0.7445, 0.7454], ["O", 0.3147, 0.0253, 0.2679], ["O", 0.8873, 0.7991, 0.431], ["Dy", 0.931, 0.3375, 0.5781], ["Al", 0.6728, 0.7126, 0.5785], ["O", 0.6078, 0.2068, 0.2512], ["Al", 0.9202, 0.067, 0.295], ["N", 0.7845, 0.6541, 0.6124], ["Dy", 0.9738, 0.6103, 0.8762], ["Dy", 0.6454, 0.7293, 0.4471], ["Al", 0.4011, 0.8187, 0.4647], ["Dy", 0.4667, 0.6837, 0.7817], ["O", 0.1129, 0.5671, 0.5661], ["O", 0.4041, 0.331, 0.6632], ["O", 0.4963, 0.9314, 0.3033], ["O", 0.3259, 0.0343, 0.8457], ["Al", 0.3223, 0.8921, 0.3017], ["N", 0.1207, 0.1786, 0.8847], ["Al", 0.6575, 0.1323, 0.6874], ["O", 0.884, 0.9826, 0.7251], ["O", 0.1753, 0.1728, 0.5991], ["O", 0.5617, 0.6002, 0.2902], ["Dy", 0.7484, 0.5379, 0.5284], ["Dy", 0.032, 0.5852, 0.2983], ["Dy", 0.609, 0.4826, 0.795], ["N", 0.7886, 0.9381, 0.2517], ["O", 0.6246, 0.3632, 0.5794], ["N", 0.0918, 0.378, 0.6522], ["Al", 0.9578, 0.1303, 0.7662], ["Al", 0.5706, 0.2173, 0.5362], ["O", 0.7773, 0.7901, 0.5219], ["Dy", 0.8568, 0.8433, 0.8143], ["N", 0.2207, 0.7803, 0.4759], ["N", 0.9554, 0.293, 0.7693], ["O", 0.1404, 0.2401, 0.3767], ["Dy", 0.6745, 0.0624, 0.2586], ["Dy", 0.8761, 0.6013, 0.4059], ["O", 0.2952, 0.4671, 0.3079], ["O", 0.9687, 0.914, 0.6421], ["N", 0.3592, 0.7364, 0.6223], ["N", 0.8287, 0.4631, 0.2447], ["O", 0.9646, 0.9738, 0.34], ["Dy", 0.3976, 0.3295, 0.575], ["Al", 0.2164, 0.7559, 0.4], ["Dy", 0.1475, 0.4844, 0.807], ["O", 0.2297, 0.8935, 0.3589], ["Al", 0.8305, 0.3299, 0.4629], ["O", 0.3289, 0.1517, 0.4004], ["Dy", 0.3128, 0.0311, 0.4749], ["Dy", 0.6054, 0.9736, 0.3873], ["O", 0.6422, 0.1086, 0.7574], ["O", 0.5841, 0.2347, 0.6782], ["N", 0.9096, 0.507, 0.4928], ["N", 0.4612, 0.2659, 0.4925], ["Dy", 0.7188, 0.4513, 0.6608], ["Dy", 0.692, 0.9977, 0.5303], ["N", 0.0794, 0.0501, 0.4846], ["N", 0.3815, 0.7614, 0.3935], ["Dy", 0.1961, 0.0785, 0.332], ["Al", 0.847, 0.3364, 0.8209], ["Al", 0.1335, 0.3311, 0.3186], ["Dy", 0.2897, 0.3051, 0.4393], ["Dy", 0.7572, 0.7607, 0.691], ["Dy", 0.945, 0.0726, 0.4166], ["Dy", 0.5601, 0.3278, 0.4121], ["O", 0.488, 0.0006, 0.4534], ["N", 0.9263, 0.4996, 0.6943], ["Al", 0.6801, 0.0341, 0.8121], ["Al", 0.5274, 0.8224, 0.6508], ["O", 0.8768, 0.6523, 0.321], ["Dy", 0.2915, 0.8225, 0.8374], ["Dy", 0.1235, 0.958, 0.8887], ["Dy", 0.0926, 0.9454, 0.7172], ["O", 0.929, 0.2632, 0.4315], ["O", 0.0033, 0.7693, 0.5382], ["O", 0.6366, 0.7983, 0.3648], ["Dy", 0.2669, 0.3939, 0.7008], ["O", 0.0834, 0.994, 0.804], ["O", 0.1161, 0.7905, 0.6431], ["O", 0.0828, 0.1921, 0.2757], ["N", 0.7642, 0.3485, 0.3948], ["Al", 0.4514, 0.1841, 0.2555], ["O", 0.0155, 0.3886, 0.322], ["Dy", 0.3431, 0.935, 0.6263], ["Al", 0.0731, 0.6527, 0.5157], ["N", 0.7225, 0.1771, 0.8583], ["Al", 0.4308, 0.2145, 0.6996], ["Al", 0.438, 0.4441, 0.3145], ["Dy", 0.923, 0.2024, 0.8939], ["N", 0.801, 0.4705, 0.8072], ["O", 0.6704, 0.8473, 0.6108], ["Dy", 0.3422, 0.6109, 0.5541], ["O", 0.5431, 0.9817, 0.6561], ["Dy", 0.2646, 0.2208, 0.8137], ["N", 0.8051, 0.1167, 0.3328], ["O", 0.1621, 0.7911, 0.9023], ["O", 0.2703, 0.5846, 0.7309], ["O", 0.4528, 0.4362, 0.3846], ["Al", 0.9511, 0.8658, 0.4947], ["O", 0.9231, 0.782, 0.8808], ["Al", 0.9719, 0.778, 0.6097], ["O", 0.515, 0.5609, 0.567], ["O", 0.9412, 0.1518, 0.557], ["Dy", 0.5336, 0.1718, 0.8269], ["O", 0.7431, 0.9684, 0.4508], ["O", 0.8401, 0.0347, 0.8222], ["N", 0.8213, 0.2059, 0.6538], ["Dy", 0.4233, 0.6937, 0.3175], ["Al", 0.8745, 0.2864, 0.3656], ["Al", 0.1032, 0.1745, 0.5378], ["O", 0.236, 0.3474, 0.5191], ["O", 0.6491, 0.545, 0.7141], ["O", 0.0654, 0.6173, 0.3815], ["O", 0.1268, 0.1872, 0.7346], ["Al", 0.9374, 0.5953, 0.7572], ["O", 0.3377, 0.4332, 0.7883], ["O", 0.421, 0.0664, 0.5581], ["Dy", 0.1528, 0.6081, 0.6611], ["N", 0.3252, 0.6422, 0.8659], ["O", 0.3059, 0.0437, 0.6934], ["O", 0.6469, 0.6858, 0.809], ["O", 0.5188, 0.8847, 0.8186], ["O", 0.5675, 0.7603, 0.7072], ["Al", 0.9413, 0.343, 0.6985], ["Dy", 0.7676, 0.7635, 0.3102], ["N", 0.9886, 0.4126, 0.8733], ["O", 0.4074, 0.2871, 0.2892], ["N", 0.5041, 0.7732, 0.5048], ["Dy", 0.9786, 0.1195, 0.645], ["O", 0.6766, 0.5423, 0.4476], ["O", 0.2461, 0.723, 0.281], ["H", 0.7927, 0.5222, 0.2595], ["H", 0.7523, 0.3652, 0.251], ["H", 0.8141, 0.9239, 0.2145], ["H", 0.8351, 0.4751, 0.2046], ["H", 0.1733, 0.2462, 0.9147], ["H", 0.4167, 0.6842, 0.8845], ["H", 0.4912, 0.3472, 0.9024], ["H", 0.2613, 0.5812, 0.8952]]}, "structure_after_r2scan": {"lattice_angstrom": [[11.46, 0.0, 0.0], [-5.73, 9.924, 0.0], [0.0, 0.0, 25.082]], "sites_fractional": [["Mo", 0.1357, 0.6055, 0.0673], ["Se", 0.8002, 0.2714, 0.0013], ["Se", 0.8007, 0.2722, 0.1347], ["Mo", 0.2998, 0.9364, 0.0676], ["Se", 0.9672, 0.6053, 0.0018], ["Se", 0.9699, 0.6067, 0.133], ["Mo", 0.1341, 0.1075, 0.0696], ["Se", 0.7977, 0.772, 0.0023], ["Se", 0.7999, 0.7696, 0.1354], ["Mo", 0.3006, 0.4384, 0.0694], ["Se", 0.9647, 0.1028, 0.0035], ["Se", 0.9675, 0.1072, 0.1355], ["Mo", 0.4658, 0.7713, 0.069], ["Se", 0.1353, 0.4378, 0.0014], ["Se", 0.1337, 0.4396, 0.135], ["Mo", 0.4663, 0.2707, 0.0683], ["Se", 0.1328, 0.9404, 0.0041], ["Se", 0.1333, 0.9378, 0.1347], ["Mo", 0.6334, 0.6052, 0.0689], ["Se", 0.3004, 0.2721, 0.0029], ["Se", 0.3014, 0.2721, 0.1359], ["Mo", 0.7991, 0.9376, 0.07], ["Se", 0.4667, 0.605, 0.0027], ["Se", 0.4671, 0.6053, 0.1356], ["Mo", 0.6334, 0.106, 0.0683], ["Se", 0.3022, 0.7718, 0.001], ["Se", 0.2991, 0.7711, 0.1348], ["Mo", 0.8005, 0.4379, 0.0679], ["Se", 0.4668, 0.1045, 0.0011], ["Se", 0.4637, 0.1025, 0.1336], ["Mo", 0.9649, 0.7717, 0.0681], ["Se", 0.6331, 0.4388, 0.002], ["Se", 0.6329, 0.4372, 0.1344], ["Mo", 0.9673, 0.273, 0.0686], ["Se", 0.6337, 0.9382, 0.0026], ["Se", 0.6317, 0.9396, 0.1352], ["N", 0.7288, 0.2217, 0.5199], ["N", 0.1042, 0.6749, 0.7996], ["O", 0.463, 0.2768, 0.7667], ["O", 0.4874, 0.3374, 0.8643], ["O", 0.9211, 0.7582, 0.7466], ["O", 0.3141, 0.0297, 0.2705], ["O", 0.8905, 0.8071, 0.4322], ["Dy", 0.933, 0.347, 0.5786], ["Al", 0.6767, 0.723, 0.5799], ["O", 0.6017, 0.2021, 0.2425], ["Al", 0.9195, 0.0717, 0.2945], ["N", 0.7889, 0.6663, 0.6139], ["Dy", 0.9817, 0.6259, 0.8757], ["Dy", 0.6462, 0.7363, 0.4487], ["Al", 0.4027, 0.8273, 0.4653], ["Dy", 0.4733, 0.6964, 0.7824], ["O", 0.117, 0.5751, 0.5672], ["O", 0.4104, 0.3448, 0.6631], ["O", 0.4957, 0.9359, 0.3034], ["O", 0.3326, 0.0439, 0.8442], ["Al", 0.3206, 0.8947, 0.3036], ["N", 0.1296, 0.1961, 0.8843], ["Al", 0.6617, 0.1435, 0.6884], ["O", 0.8925, 0.9946, 0.7274], ["O", 0.179, 0.1867, 0.6004], ["O", 0.5635, 0.6054, 0.2913], ["Dy", 0.7552, 0.5512, 0.5297], ["Dy", 0.0327, 0.588, 0.3007], ["Dy", 0.6158, 0.4956, 0.7959], ["N", 0.79, 0.9407, 0.2505], ["O", 0.6306, 0.3753, 0.5796], ["N", 0.0957, 0.3896, 0.6533], ["Al", 0.965, 0.1434, 0.7681], ["Al", 0.5742, 0.2276, 0.5376], ["O", 0.7796, 0.7996, 0.5228], ["Dy", 0.8621, 0.8564, 0.8141], ["N", 0.2228, 0.7869, 0.4772], ["N", 0.9605, 0.3058, 0.7715], ["O", 0.1422, 0.2439, 0.3762], ["Dy", 0.672, 0.0607, 0.258], ["Dy", 0.8768, 0.6086, 0.4072], ["O", 0.2959, 0.4714, 0.3076], ["O", 0.9727, 0.9261, 0.6428], ["N", 0.365, 0.7465, 0.6226], ["N", 0.8215, 0.462, 0.2488], ["O", 0.9633, 0.9797, 0.3405], ["Dy", 0.4015, 0.3432, 0.5748], ["Al", 0.2158, 0.7608, 0.4019], ["Dy", 0.1545, 0.4965, 0.8063], ["O", 0.2263, 0.8965, 0.36], ["Al", 0.8311, 0.3357, 0.4631], ["O", 0.3308, 0.1582, 0.4017], ["Dy", 0.3179, 0.0398, 0.4764], ["Dy", 0.6069, 0.9785, 0.3879], ["O", 0.6481, 0.1214, 0.7588], ["O", 0.5887, 0.246, 0.6783], ["N", 0.9116, 0.5127, 0.494], ["N", 0.4615, 0.2734, 0.494], ["Dy", 0.7237, 0.4635, 0.6616], ["Dy", 0.6964, 0.0062, 0.5309], ["N", 0.0804, 0.0599, 0.4858], ["N", 0.3808, 0.7677, 0.3942], ["Dy", 0.195, 0.0805, 0.3347], ["Al", 0.853, 0.3506, 0.8226], ["Al", 0.1343, 0.3352, 0.3184], ["Dy", 0.2898, 0.3111, 0.4404], ["Dy", 0.763, 0.7738, 0.6917], ["Dy", 0.9473, 0.0782, 0.4176], ["Dy", 0.5613, 0.3384, 0.4142], ["O", 0.4868, 0.0078, 0.4514], ["N", 0.9307, 0.5118, 0.6961], ["Al", 0.6863, 0.0473, 0.8138], ["Al", 0.5322, 0.8335, 0.6519], ["O", 0.8774, 0.6576, 0.322], ["Dy", 0.2992, 0.8336, 0.8382], ["Dy", 0.1339, 0.9754, 0.8861], ["Dy", 0.0967, 0.9586, 0.7168], ["O", 0.9254, 0.2648, 0.4306], ["O", 0.0035, 0.7755, 0.5389], ["O", 0.6353, 0.8024, 0.3657], ["Dy", 0.2728, 0.4077, 0.7], ["O", 0.0893, 0.0105, 0.804], ["O", 0.1203, 0.8025, 0.6439], ["O", 0.0804, 0.1973, 0.2747], ["N", 0.7649, 0.3562, 0.3945], ["Al", 0.4541, 0.1866, 0.2616], ["O", 0.0166, 0.3929, 0.3232], ["Dy", 0.3475, 0.9462, 0.6278], ["Al", 0.0752, 0.6593, 0.5168], ["N", 0.7295, 0.1915, 0.8598], ["Al", 0.436, 0.2276, 0.699], ["Al", 0.4393, 0.4504, 0.3161], ["Dy", 0.9301, 0.2171, 0.8948], ["N", 0.8079, 0.4851, 0.8088], ["O", 0.6748, 0.8585, 0.6117], ["Dy", 0.3454, 0.622, 0.5542], ["O", 0.5452, 0.9914, 0.6588], ["Dy", 0.2719, 0.2357, 0.8114], ["N", 0.8019, 0.1216, 0.3307], ["O", 0.1716, 0.8062, 0.9041], ["O", 0.275, 0.599, 0.7315], ["O", 0.4529, 0.4457, 0.3865], ["Al", 0.9535, 0.8746, 0.4958], ["O", 0.9341, 0.8007, 0.8811], ["Al", 0.9762, 0.79, 0.6106], ["O", 0.5181, 0.5729, 0.5677], ["O", 0.9439, 0.1622, 0.5583], ["Dy", 0.5391, 0.1841, 0.8254], ["O", 0.745, 0.9742, 0.4508], ["O", 0.8464, 0.0479, 0.8241], ["N", 0.8261, 0.2174, 0.6554], ["Dy", 0.423, 0.698, 0.3198], ["Al", 0.872, 0.2903, 0.3652], ["Al", 0.106, 0.1852, 0.539], ["O", 0.2388, 0.357, 0.5196], ["O", 0.6562, 0.5584, 0.7155], ["O", 0.0656, 0.622, 0.3832], ["O", 0.1333, 0.2025, 0.735], ["Al", 0.9427, 0.6087, 0.7581], ["O", 0.3408, 0.4473, 0.7884], ["O", 0.4267, 0.0736, 0.5588], ["Dy", 0.1578, 0.6189, 0.6613], ["N", 0.3286, 0.6514, 0.8672], ["O", 0.3102, 0.0573, 0.6941], ["O", 0.6521, 0.6974, 0.8112], ["O", 0.526, 0.8973, 0.8202], ["O", 0.5741, 0.7734, 0.7085], ["Al", 0.9458, 0.3556, 0.6997], ["Dy", 0.7668, 0.7684, 0.3116], ["N", 0.9975, 0.4274, 0.8756], ["O", 0.4144, 0.2938, 0.293], ["N", 0.5082, 0.784, 0.5044], ["Dy", 0.9841, 0.1337, 0.6463], ["O", 0.6784, 0.5496, 0.4493], ["O", 0.2455, 0.7266, 0.2818], ["H", 0.7858, 0.5077, 0.2741], ["H", 0.7492, 0.3615, 0.2475], ["H", 0.8161, 0.9209, 0.2144], ["H", 0.8203, 0.4984, 0.212], ["H", 0.1874, 0.2757, 0.9094], ["H", 0.4182, 0.6841, 0.8862], ["H", 0.4955, 0.3587, 0.9017], ["H", 0.2587, 0.5905, 0.8948]]}, "definitions": "The barrier for holes is the channel's valence edge less the insulator's, and that for electrons is the insulator's conduction edge less the channel's. By our own rule, the glass's valence edge passes over one filled level for every 20 anions, which in oxides usually puts it 0.2 to 0.7 eV under the highest, and with nitrogen can put it further. Its conduction edge passes over up to as many empty levels that are spread over fewer than ten atoms.", "run_times": ["r²SCAN and HSE06 on the channel in our DFT code, 2 runs (3 to 12 atoms): 10 to 58 s each on 16 vCPUs (AMD EPYC).", "melt, quench and vibrations of the glass with PET-MAD, 6 runs (108 atoms): 2,510 to 3,052 s each on 4 vCPUs (AMD EPYC).", "r²SCAN relaxation of the glass in our DFT code, 6 runs (108 atoms): 122 to 283 s each on 16 vCPUs (AMD EPYC).", "levels of the glass in our DFT code, once with HSE06 and twice with dielectric-dependent PBE0, 6 runs (108 atoms): 215 to 711 s each on 16 vCPUs (AMD EPYC, Intel Xeon).", "melt and quench of the film with PET-MAD, 16 runs (143 atoms): 2,087 to 2,747 s each on 4 vCPUs (AMD EPYC).", "relaxation of the sheet on the film with PET-MAD and D3, 16 runs (179 atoms): 453 to 645 s each on 4 vCPUs (AMD EPYC).", "r²SCAN+rVV10 relaxation of the stack in our DFT code, 16 runs (179 atoms): 103 to 230 s each on 16 vCPUs (AMD EPYC, Intel Xeon)."]}